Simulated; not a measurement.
{"formula": "Zr3TeI7", "space_group": "P3m1", "property": "band gap", "method": {"name": "HSE06, without phonons or spin–orbit coupling, but for the values that name the coupling", "program": "dft", "known_error": "We have no test on such magnets, and in our tests on 44 magnetic insulators of 3d metals HSE06 missed the measured gap by 0.7 eV on average."}, "notes": ["The least direct gap is taken within one spin.", "That is with the moments along c, and is only an estimate, since a magnet's band edges may be other states in the two methods.", "The remaining notes are on the crystal's structure and ground state.", "r²SCAN+rVV10 can choose the wrong magnetic order, or give one to a crystal that really has none."], "structure": {"cell": {"a": 8.063, "c": 6.976}, "sites": [["Zr", "3d", 0.1444, 0.8556, 0], ["Te", "1a", 0, 0, 0.286], ["I", "1b", "1/3", "2/3", 0.767], ["I", "3d", 0.5002, 0.4998, 0.2273], ["I", "3d", 0.831, 0.169, 0.735]], "relaxed_in": "r²SCAN+rVV10", "starting_structure": "a calculated one from the Alexandria database"}, "values": {"band_gap_eV": 1.1, "gap_type": "between opposite spins", "valence_top_at": "K", "conduction_bottom_at": "A", "least_direct_gap_eV": 1.58, "least_direct_gap_at": "M", "band_gap_with_spin_orbit_eV": 1.09, "sizes_of_the_largest_moments_within_atomic_spheres_μB": {"Zr": 0.6}}, "ground_state": {"method": "r²SCAN+rVV10", "program": "dft", "energy_above_hull_meV_per_atom": 9, "band_gap_eV": 0.69, "band_gap_with_spin_orbit_eV": 0.67, "magnetic_order": "ferromagnetic"}, "notes_on_the_results": {"notes": ["The valence top is in the majority spin, and the conduction bottom in the other.", "The gap with spin–orbit coupling is HSE06's, less the 0.01 eV that the coupling takes from the gap in r²SCAN+rVV10 on this structure."]}, "run_times": {"this_property": ["HSE06 single point with band energies (11 atoms, 3×3×3 k-mesh, bands at 4 k-points, spin-polarised): 2.0 min on 16 vCPUs (Intel Xeon)."]}}